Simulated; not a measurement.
{"formula": "La2MgAl3", "space_group": "R-3m", "property": "electric field gradients and quadrupole couplings", "method": {"name": "r²SCAN", "program": "dft", "known_error": "In our tests on 74 crystals, 83 quadrupole couplings of various elements lay typically 10% from the measured ones, and within 25% four times in five, though small ones can be far off."}, "notes": ["The gradients are for atoms at rest. Vzz is the tensor's principal value of largest size. A coupling is the size of eQVzz/h, for the isotope's tabulated quadrupole moment Q (Stone, IAEA, INDC(NDS)-0833, 2021)."], "caution": "Some of these results are doubtful; see the notes after them.", "values": {"sites": {"La": {"Vzz_1e21_V_per_m2": 9.41, "asymmetry": 0.0, "isotope": "139La", "quadrupole_coupling_size_MHz": 46.9, "highest_NQR_line_MHz": 10.0}, "Mg": {"Vzz_1e21_V_per_m2": 0.07, "asymmetry": 0.0, "isotope": "25Mg", "quadrupole_coupling_size_MHz": 0.337, "highest_NQR_line_MHz": 0.101}, "Al": {"Vzz_1e21_V_per_m2": 1.72, "asymmetry": 0.6, "Vzz_axis": "at 49° to its shortest bond (to Mg)", "isotope": "27Al", "quadrupole_coupling_size_MHz": 6.09, "highest_NQR_line_MHz": 1.72}}}, "structure": {"cell": {"a": 5.882, "c": 14.128}, "sites": [["La", "6c", 0, 0, 0.381], ["Mg", "3a", 0, 0, 0], ["Al", "9d", 0.5, 0, 0.5]], "relaxed_in": "r²SCAN", "starting_structure": "a calculated one from the Materials Project"}, "ground_state": {"method": "r²SCAN", "program": "dft", "energy_above_hull_meV_per_atom": 0, "magnetic_order": "none"}, "notes_on_the_results": {"notes": ["By Löwdin's projections, Al's p orbital along the axis of Vzz holds 0.70 electrons, and the two across it 0.86 each on average. These counts move charge from anions to cations, so they compare only between sites with like neighbours, and to about 0.03 electron. In our tests an imbalance of under 0.2 electron followed the gradient poorly.", "At La and Mg, a coarser mesh of k-points may change the gradient by up to a quarter, or by 0.04 × 10²¹ V/m² where it is small."]}, "run_times": {"this_property": ["r²SCAN single point with electric field gradients (6 atoms, 14×14×14 k-mesh): 8 s on 16 vCPUs (AMD EPYC).", "r²SCAN single point with electric field gradients (6 atoms, 11×11×11 k-mesh): 16 s on 4 vCPUs (AMD EPYC).", "r²SCAN single point (6 atoms, 9×9×9 k-mesh): 12 s on 4 vCPUs (AMD EPYC).", "Together these used 4.0 vCPU-minutes."]}}